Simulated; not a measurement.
{"formula": "Bi2O2Se", "space_group": "C2/c", "property": "electric field gradients and quadrupole couplings", "method": {"name": "r²SCAN+rVV10", "program": "dft", "known_error": "In our tests on 74 crystals, 83 quadrupole couplings of various elements lay typically 10% from the measured ones, and within 25% four times in five, though small ones can be far off."}, "notes": ["The gradients are for atoms at rest. Vzz is the tensor's principal value of largest size. A coupling is the size of eQVzz/h, for the isotope's tabulated quadrupole moment Q (Stone, IAEA, INDC(NDS)-0833, 2021, and for Bi arXiv:2503.19488). The gradients are calculated with harder PAW data than usual, which can change the gradients at elements other than Bi by about a tenth.", "Spin–orbit coupling is left out, which can move the gradients at and beside Bi. In our tests it moved some heavy elements' by next to nothing, and Bi's in Bi₂Se₃ by over half.", "The remaining notes are on the crystal's structure and ground state.", "Without spin–orbit coupling, the gap in r²SCAN+rVV10 of a compound of Pb, Bi or Po can be far wider than the real one, as it is in PbTe and Bi₂Te₃.", "With spin–orbit coupling a gap in r²SCAN+rVV10 is usually too narrow, so it needn't be nearer the real one than the gap without."], "caution": "The crystal's structure or ground state is in some doubt; see the notes after the results.", "structure": {"cell": {"a": 9.985, "b": 6.789, "c": 6.963, "beta": 123.51}, "sites": [["Bi", "8f", 0.1355, 0.1845, 0.1679], ["O", "8f", 0.1146, 0.0965, 0.4808], ["Se", "4e", 0, 0.576, 0.25]], "relaxed_in": "r²SCAN+rVV10", "starting_structure": "a calculated one from the Alexandria database"}, "values": {"sites": {"Bi": {"Vzz_1e21_V_per_m2": -26.4, "asymmetry": 0.35, "Vzz_axis": "at 13° to its shortest bond (to O)", "isotope": "209Bi", "quadrupole_coupling_size_MHz": 270, "highest_NQR_line_MHz": 44.5}, "O": {"Vzz_1e21_V_per_m2": -5.82, "asymmetry": 0.32, "isotope": "17O", "quadrupole_coupling_size_MHz": 3.6, "highest_NQR_line_MHz": 1.06}, "Se": {"Vzz_1e21_V_per_m2": -8.06, "asymmetry": 0.25}}}, "ground_state": {"method": "r²SCAN+rVV10", "program": "dft", "energy_above_hull_meV_per_atom": 127, "magnetic_order": "none"}, "notes_on_the_results": {"notes": ["By Löwdin's projections, Bi's p orbital along the axis of Vzz holds 0.63 electrons, and the two across it 0.62 each on average. These counts move charge from anions to cations, so they compare only between sites with like neighbours, and to about 0.03 electron. In our tests an imbalance of under 0.2 electron followed the gradient poorly.", "The remaining notes are on the crystal's structure and ground state.", "The crystal lies 127 meV per atom above another structure of this formula, one from the Materials Project in space group I4/mmm."]}, "run_times": {"this_property": ["r²SCAN+rVV10 single point with electric field gradients (10 atoms, 6×6×6 k-mesh, 800 eV cutoff): 12 s on 16 vCPUs (AMD EPYC).", "r²SCAN+rVV10 single point (10 atoms, 6×6×6 k-mesh): 9 s on 16 vCPUs (AMD EPYC).", "Together these used 5.6 vCPU-minutes."]}}